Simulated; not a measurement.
{"reaction": "MoF2(OH)3 → MoF(OH)3 + F", "what": "Loss of F from difluorotrihydroxomolybdenum as a radical, in the gas", "ligands": {"OH": "hydroxo"}, "about": "Each species is calculated as one uncharged molecule in vacuum, in its lowest form found, whatever its form in a real solid, liquid or vapour. Molecules are chosen to fill series, and some have never been made.", "series": ["Loss of F from MoFₙ(OH)₅₋ₙ as a radical, in the gas"], "method": {"program": "The DFT code, in Gaussian basis sets, with all electrons and scalar relativity (X2C).", "structures": "Shapes, conformers and spins were searched with the learned potential OrbMol-v2. The lowest few of each spin were then relaxed in PBE0-D3(BJ), which also gave the harmonic vibrations. That used x2c-TZVPPall on C and H, and the energies' basis on other atoms.", "energies": "Single points on those structures, each with a search for lower electronic states, in x2c-TZVPPall (quadruple zeta from K on) with added diffuse functions, and with no counterpoise correction. Open shells are unrestricted, and so is a singlet where that lowers it. Each species has the spin that is lowest in ωB97M-V, which is the main method. ωB97M(2) is a double hybrid. Its second-order term can fail badly for a partly filled d shell, above all in the first row.", "CCSD(T)": "On restricted Hartree–Fock orbitals, in x2c-TZVPPall, plus MP2's change on going to x2c-QZVPPall with added diffuse functions. Hf to Hg instead have cc-pwCVTZ-PP and cc-pwCVQZ-PP, with core potentials. The valence is correlated, with any shells just under it, and the rest is frozen. It isn't extrapolated to a complete basis.", "thermal_terms": "An ideal gas at 1 bar, of rigid rotors with PBE0-D3(BJ)'s unscaled harmonic vibrations. The entropy of modes under about 100 cm⁻¹ is damped by Grimme's formula. Only one conformer counts, so entropies and free energies of floppy molecules are rough. All the methods share these terms, and the spin–orbit shift.", "charges_and_bond_orders": "Intrinsic charges and spin populations come from the DFT code's own form of intrinsic atomic orbitals, and bond orders are Wiberg–Mayer indices in similar orbitals.", "spin_orbit_coupling": "Its shift is that of self-consistent two-component PBE0, in a triple-zeta basis with spin–orbit core potentials on heavy atoms. A light degenerate radical has its first-order lowering instead, and a free F, Cl or Br atom has its hydride's shift plus that lowering (an atom's from the DFT code's built-in PBE atom)."}, "check_against_measurements": "On 30 measured transition metals' bond enthalpies (nearly all to F, Cl or methyl, and none of them to Zr or Hf), ωB97M-V is off by a mean of 18 kJ/mol (4.8%), and passes the marks that were set beforehand. Its changes between like molecules are 23% off, and 47 of the 49 clear ones have the right sign. The other methods' mean errors are PBE0-D3(BJ) 3.7%, r²SCAN-D4 6.2%, ωB97M(2) 5.3%, CCSD(T) 3.8% on 25. CCSD(T)'s leaves out 1 case with a free Cu atom or opposed spins, withheld by a rule made after this check showed that such values can be far off.", "check_of_the_search": "Of 139 random reactions that were searched again, with 2.5 times the effort and other random starts, 0 of 263 species and 2 of 32 saddles came out over 4 kJ/mol lower. The largest fall in a barrier was 41 kJ/mol (13%). The reaction enthalpies moved by a mean of 0.1 kJ/mol (0.04%). That leaves out 1 whose repeat hadn't ended.", "products_less_reactants": {"enthalpy_at_298_K_kJ_per_mol": {"ωB97M-V": 426.2, "PBE0-D3(BJ)": 425.7, "r²SCAN-D4": 463.8, "ωB97M(2)": 440.4, "CCSD(T)": 432.6}, "agreement": "The 5 values agree on its sign. They span 38 kJ/mol, or 9% of ωB97M-V's.", "its_parts_kJ_per_mol": {"ωB97M-V electronic energy": 435.0, "spin–orbit shift": -1.8, "PBE0-D3(BJ) zero-point energy": -13.0, "heating to 298 K": 6.0}, "PBE0-D3(BJ)_entropy_at_298_K_J_per_mol_K": 144, "ωB97M-V_Gibbs_energy_at_1_bar_kJ_per_mol": {"298 K": 383, "500 K": 355, "700 K": 326}, "D3(BJ)_dispersion's_part_of_PBE0's_value_kJ_per_mol": 3.2}, "the_broken_bond_in_PBE0-D3(BJ)": {"ligand": "F", "distances_Å": {"Mo–F": 1.917}, "bond_order": 0.6, "relaxed_force_constant_N_per_m": 314, "ligand's_intrinsic_charge_e": -0.56, "ligand's_Bader_charge_e": -0.69, "electronic_energy_to_part_the_unrelaxed_fragments_kJ_per_mol": 494, "their_relaxation_afterwards_kJ_per_mol": {"the rest": -60, "the ligand": 0}}, "ceilings_on_the_rate": {"method": "A rough ceiling, as no path was searched: the equilibrium constant, times the rate at which the two products would rejoin if every collision of hard spheres 5 Å across did so, and at most kT/h. A barrier to rejoining, a change of spin or the need to line up makes the real rate lower, perhaps by powers of ten. It's the forward rate alone, in the high-pressure limit, so a small molecule at a reactor's pressure can be far slower, and a surface far faster. The rates aren't checked against measurements, and an error of 10 kJ/mol changes one 8-fold at 300 °C. The methods share their entropies, whose error can be tenfold too, and isn't in the spread.", "200 °C": {"log10_of_the_rate_per_s": {"ωB97M-V": -29.6, "PBE0-D3(BJ)": -29.6, "r²SCAN-D4": -33.8, "ωB97M(2)": -31.2, "CCSD(T)": -30.3}, "spread_across_methods_in_powers_of_ten": 4.2, "in_ωB97M-V": {"set_by": "the products' parting", "ΔH_kJ_per_mol": 428, "log10_of_the_prefactor_of_exp(−ΔH/RT)_per_s": 17.6}}, "300 °C": {"log10_of_the_rate_per_s": {"ωB97M-V": -21.5, "PBE0-D3(BJ)": -21.4, "r²SCAN-D4": -24.9, "ωB97M(2)": -22.8, "CCSD(T)": -22.0}, "spread_across_methods_in_powers_of_ten": 3.5, "in_ωB97M-V": {"set_by": "the products' parting", "ΔH_kJ_per_mol": 428, "log10_of_the_prefactor_of_exp(−ΔH/RT)_per_s": 17.5}}, "400 °C": {"log10_of_the_rate_per_s": {"ωB97M-V": -15.7, "PBE0-D3(BJ)": -15.7, "r²SCAN-D4": -18.7, "ωB97M(2)": -16.8, "CCSD(T)": -16.2}, "spread_across_methods_in_powers_of_ten": 3.0, "in_ωB97M-V": {"set_by": "the products' parting", "ΔH_kJ_per_mol": 428, "log10_of_the_prefactor_of_exp(−ΔH/RT)_per_s": 17.5}}}, "species": [{"species": "MoF2(OH)3", "name": "difluorotrihydroxomolybdenum", "formula": "H3F2MoO3", "spin": "doublet", "⟨S²⟩_in_ωB97M-V": 0.753, "starts_relaxed": {"by the learned potential": 32, "by DFT, until clearly higher": 3}, "in_PBE0-D3(BJ)": {"bonds_to_the_centre": [{"ligand": "F", "count": 1, "distances_Å": {"Mo–F": 1.817}, "bond_order": 0.8, "relaxed_force_constant_N_per_m": 470, "ligand's_intrinsic_charge_e": -0.44}, {"ligand": "F", "count": 1, "distances_Å": {"Mo–F": 1.917}, "bond_order": 0.6, "relaxed_force_constant_N_per_m": 314, "ligand's_intrinsic_charge_e": -0.56}, {"ligand": "OH", "count": 1, "distances_Å": {"Mo–O": 1.859}, "bond_order": 1.0, "relaxed_force_constant_N_per_m": 412, "ligand's_intrinsic_charge_e": -0.3}, {"ligand": "OH", "count": 2, "distances_Å": {"Mo–O": 1.872}, "bond_order": 0.96, "relaxed_force_constant_N_per_m": 376, "ligand's_intrinsic_charge_e": -0.33}], "angles_degrees": {"F–Mo–F": [98], "F–Mo–O": [83, 84, 101, 119, 120, 161], "O–Mo–O": [86, 88, 121]}, "centre's_charge_e": {"intrinsic": 1.95, "Bader": 2.71}, "centre's_intrinsic_spin_population": 0.92, "dipole_moment_D": 1.27, "highest_filled_level_eV": -7.17, "orbital_gap_eV": 3.82, "zero_point_energy_kJ_per_mol": 123.5, "entropy_at_298_K_J_per_mol_K": 377, "strongest_harmonic_infrared_bands_[cm⁻¹,km/mol]": [[692, 165], [714, 196], [750, 158], [783, 162], [894, 165]], "atoms_Å": "Mo 0.000 0.000 0.000; F 0.935 0.041 1.557; F -0.824 -1.713 0.245; O -1.758 0.603 -0.038; H -2.375 -0.104 0.188; O 0.771 -0.810 -1.501; H 0.587 -1.757 -1.514; O 0.517 1.625 -0.769; H 1.183 1.600 -1.465"}}, {"species": "MoF(OH)3", "name": "fluorotrihydroxomolybdenum", "formula": "H3FMoO3", "spin": "triplet", "⟨S²⟩_in_ωB97M-V": 2.006, "spins_tried": ["singlet", "triplet"], "electronic_energies_of_other_low_spins_over_this_one_kJ_per_mol": {"broken-symmetry singlet (a mixture of spins, with ⟨S²⟩ = 1.00 in ωB97M-V)": {"ωB97M-V": 36.7, "PBE0-D3(BJ)": 38.3, "r²SCAN-D4": 40.9, "ωB97M(2)": 37.5}}, "starts_relaxed": {"by the learned potential": 66, "by DFT, until clearly higher": 14}, "in_PBE0-D3(BJ)": {"bonds_to_the_centre": [{"ligand": "F", "count": 1, "distances_Å": {"Mo–F": 1.898}, "bond_order": 0.74, "relaxed_force_constant_N_per_m": 378, "ligand's_intrinsic_charge_e": -0.54}, {"ligand": "OH", "count": 3, "distances_Å": {"Mo–O": 1.88}, "bond_order": 0.93, "relaxed_force_constant_N_per_m": 391, "ligand's_intrinsic_charge_e": -0.39}], "angles_degrees": {"F–Mo–O": [97], "O–Mo–O": [118]}, "centre's_charge_e": {"intrinsic": 1.71, "Bader": 2.32}, "centre's_intrinsic_spin_population": 1.84, "dipole_moment_D": 0.54, "highest_filled_level_eV": -6.49, "orbital_gap_eV": 4.71, "zero_point_energy_kJ_per_mol": 110.6, "entropy_at_298_K_J_per_mol_K": 362, "strongest_harmonic_infrared_bands_[cm⁻¹,km/mol]": [[451, 295], [706, 669], [751, 79], [778, 96], [3833, 261]], "atoms_Å": "Mo 0.000 0.000 0.000; F 1.771 0.503 -0.462; O 0.352 -0.536 1.767; H 1.253 -0.478 2.100; O -0.807 1.674 -0.283; H -0.261 2.409 -0.580; O -0.226 -1.331 -1.308; H 0.498 -1.513 -1.915"}}, {"species": "F", "name": "fluorine atom", "formula": "F", "smiles": "[F]", "spin": "doublet", "⟨S²⟩_in_ωB97M-V": 0.752}], "run_times": ["search over shapes, conformers and spins, with the learned potential OrbMol-v2, 2 runs (8 to 9 atoms): 58 to 94 s each on 4 vCPUs (AMD EPYC).", "PBE0-D3(BJ) relaxations and vibrations, in the DFT code, 3 runs (1 to 9 atoms): 4 to 2,713 s each on 4 vCPUs (AMD EPYC).", "single points in four functionals, with PBE0's charges and bond orders, in the DFT code, 4 runs (1 to 9 atoms): 3 to 166 s each on 4 vCPUs (AMD EPYC).", "PBE0 single points without and with spin–orbit coupling, in the DFT code, 3 runs (2 to 9 atoms): 3 to 55 s each on 4 vCPUs (AMD EPYC).", "CCSD(T) in a triple-zeta basis, and MP2 in a quadruple-zeta one, in the DFT code (9 atoms): 387 s on 16 vCPUs (AMD EPYC).", "CCSD(T) in a triple-zeta basis, and MP2 in a quadruple-zeta one, in the DFT code (8 atoms): 323 s on 8 vCPUs (AMD EPYC).", "CCSD(T) in a triple-zeta basis, and MP2 in a quadruple-zeta one, in the DFT code (1 atoms): 4 s on 4 vCPUs (AMD EPYC).", "PBE0-D3(BJ) single points of the two unrelaxed fragments, in the DFT code (8 atoms): 9 s on 4 vCPUs (AMD EPYC)."]}